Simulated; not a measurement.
{"formula": "RbCuAl(PO4)2", "space_group": "P2_1/c", "property": "refractive index and optical absorption", "method": {"name": "r²SCAN by independent particles, moved to HSE06's gap, without excitons, local fields, phonons or spin–orbit coupling", "program": "dft", "known_error": "We have no test on magnets, and in our tests on 54 other crystals with direct gaps over 1.2 eV, it missed the refractive index measured below the gap by 3% on average."}, "notes": ["The onsets share the error of HSE06's gap. In our tests on nine magnetic oxides of copper, HSE06's gap was always wider than the measured one, by 1.4 eV on average.", "Coordinates of k are in the reciprocal axes of the conventional cell.", "The remaining notes are on the crystal's structure and ground state.", "r²SCAN can choose the wrong magnetic order, or give one to a crystal that really has none."], "caution": "Some of these results are doubtful; see the notes after them.", "structure": {"cell": {"a": 5.06, "b": 14.078, "c": 9.398, "beta": 100.01}, "sites": [["Rb", "4e", 0.2129, 0.173, 0.2855], ["Cu", "4e", 0.2391, 0.0414, 0.9502], ["Al", "4e", 0.249, 0.6299, 0.8896], ["P", "4e", 0.2745, 0.6717, 0.55], ["P", "4e", 0.276, 0.0122, 0.6637], ["O", "4e", 0.0033, 0.0487, 0.6946], ["O", "4e", 0.0956, 0.5855, 0.4856], ["O", "4e", 0.1613, 0.7419, 0.9594], ["O", "4e", 0.2335, 0.5783, 0.0746], ["O", "4e", 0.2502, 0.6881, 0.7078], ["O", "4e", 0.407, 0.092, 0.5881], ["O", "4e", 0.4321, 0.159, 0.9685], ["O", "4e", 0.4483, 0.5103, 0.3117]], "relaxed_in": "r²SCAN", "starting_structure": "a calculated one from the Materials Project"}, "values": {"refractive_index_at_long_wavelengths": 1.61, "electronic_permittivity": 2.6, "refractive_index_at_589_nm": 1.63, "refractive_index_at_589_nm_by_polarisation": {"at 37° from c": 1.61, "along b": 1.63, "at 27° from a": 1.65}, "birefringence_at_long_wavelengths": 0.033, "birefringence_at_589_nm": 0.038, "abbe_number": 50, "onset_of_direct_absorption_at_1_per_μm_eV": 4.22, "onset_above_band_gap_eV": 0.06, "onset_of_direct_absorption_at_10_per_μm_eV": 4.25, "direct_absorption_at_589_nm_per_μm": 0, "efficiency_of_an_ideal_solar_cell_0.5_μm_thick_by_direct_absorption_percent": 0.0}, "ground_state": {"method": "r²SCAN", "program": "dft", "energy_above_hull_meV_per_atom": 0, "magnetic_order": "antiferromagnetic"}, "notes_on_the_results": {"notes": ["Every transition is moved up by 2.39 eV, which makes the least direct gap 4.22 eV, as in HSE06. The band gap in HSE06 is 4.16 eV, and without phonons nothing is absorbed between the two.", "The transition across r²SCAN's least direct gap, at the zone-boundary point k = (0, 0.5, 0.5), is weak: its Kane energy 2|p|²/m is 0.03 eV, as a mean over polarisations. Several states lie at each end, and the Kane energy is summed over those at one end. No transition at that point up to 3.0 eV higher has a mean Kane energy of 1 eV. But absorption is strong just above that gap, so the transition across the least direct gap doesn't describe the edge.", "The polarisations' onsets lie close together: their spread, from where one reaches 1 per μm to where all do, is 0.01 eV.", "Up to 11 eV, the mean ε₂, smoothed by 0.1 eV, has peaks of 0.48 at 4.4 eV and 0.83 at 6.4 eV.", "The shift exceeds the gap that it corrects, so the strength of the absorption near the edge is uncertain. Where that absorption is strong, the index is uncertain too, even at long wavelengths. In a magnet one shift for all transitions is crude, and those within an ion's own shell, which colour many such crystals, are missing.", "The remaining notes are on the crystal's structure and ground state.", "Without a U, the gap in r²SCAN of a compound with moments on an open d shell can be several times too narrow."]}, "run_times": {"this_property": ["HSE06 single point with band energies (52 atoms, 12 k-points, bands at 8 k-points, spin-polarised): 2.1 min on 32 vCPUs (AMD EPYC).", "r²SCAN single point with independent-particle optics (52 atoms, 64 k-points, 324 bands, k·p interpolation between the k-points, spin-polarised): 4.8 min on 16 vCPUs (AMD EPYC).", "r²SCAN single point with independent-particle optics (52 atoms, 64 k-points, 1 k-point for the optics, 72 empty bands, spin-polarised): 3.8 min on 16 vCPUs (AMD EPYC).", "Together these used 3.4 vCPU-hours."]}}